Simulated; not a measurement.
{"formula": "Sr7Ca2", "space_group": "P-31m", "property": "electric field gradients and quadrupole couplings", "method": {"name": "r²SCAN", "program": "dft", "known_error": "In our tests on 74 crystals, none a known magnet or with a U, 83 quadrupole couplings lay typically 10% from the measured ones, but small ones can be far off, and in four salts with nearly degenerate d orbitals Fe's Mössbauer splittings were mostly 1.6 to 3 times too large."}, "notes": ["The gradients are for atoms at rest. Vzz is the tensor's principal value of largest size. A coupling is the size of eQVzz/h, for the isotope's tabulated quadrupole moment Q (Stone, IAEA, INDC(NDS)-0833, 2021). A site's number counts its element's sites in the structure's order."], "caution": "Some of these results are doubtful; see the notes after them.", "values": {"sites": {"Sr1": {"Vzz_1e21_V_per_m2": 0.37, "asymmetry": 0.0, "isotope": "87Sr", "quadrupole_coupling_size_MHz": 2.73, "highest_NQR_line_MHz": 0.455}, "Sr2": {"Vzz_1e21_V_per_m2": -0.36, "asymmetry": 0.34, "isotope": "87Sr", "quadrupole_coupling_size_MHz": 2.65, "highest_NQR_line_MHz": 0.437}, "Ca": {"Vzz_1e21_V_per_m2": -0.07, "asymmetry": 0.0, "Vzz_axis": "along c", "isotope": "43Ca", "quadrupole_coupling_size_MHz": 0.065, "highest_NQR_line_MHz": 0.014}}}, "structure": {"cell": {"a": 7.352, "c": 10.381}, "sites": [["Sr", "1a", 0, 0, 0], ["Sr", "6k", 0.3359, 0, 0.3284], ["Ca", "2c", "1/3", "2/3", 0]], "relaxed_in": "r²SCAN", "starting_structure": "a calculated one from the Alexandria database"}, "ground_state": {"method": "r²SCAN", "program": "dft", "energy_above_hull_meV_per_atom": null, "magnetic_order": "ferrimagnetic"}, "notes_on_the_results": {"notes": ["At Sr1 and Sr2, a coarser mesh of k-points may change the gradient by up to a quarter, or by 0.04 × 10²¹ V/m² where it is small.", "The gradients are those of the magnetic state, whose order, uneven filling of the orbitals or slight distortion can give a site a gradient or an asymmetry that the structure's symmetry forbids. Where it makes a site's atoms differ, the largest is given. Vzz runs from −0.36 to −0.34 at Sr2. An NQR line leaves out the hyperfine field of that order, which would split it.", "The remaining notes are on the crystal's structure and ground state.", "Each spin is spread over several atoms or lies between them. The spin density's absolute value adds up to 5.09 μB per formula unit, and the moments within atomic spheres, without their signs, to 0.15. The state that counts as parallel spins has a net moment of 1.16 μB per formula unit, though part of that state's own spin density is opposed, so that its absolute value adds up to 3.62. DFT often gives a metal weak moments that the real one lacks, so this one's may not be real."]}, "run_times": {"this_property": ["r²SCAN single point with electric field gradients, 2 runs (9 atoms, spin-polarised): 32 min (384 k-points) and 59 min (968 k-points) on 4 vCPUs (Intel Xeon).", "r²SCAN single point with electric field gradients, 2 runs (9 atoms, spin-polarised): 21 min (384 k-points) and 40 min (968 k-points) on 16 vCPUs (Intel Xeon).", "Together these used 22 vCPU-hours."]}}